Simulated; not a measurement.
{"formula": "Ca2Pd3", "space_group": "Immm", "property": "orbital make-up of the electronic states", "method": {"name": "r²SCAN, with Löwdin's projections of the states", "program": "our DFT code", "known_error": "In our tests on 61 crystals, our DFT code and VASP agreed within 0.05 eV on a centre and 1 point on a share nine times in ten, but another choice of orbitals often changes a share by 10 to 60% of itself, and typically moves a centre by 0.1 eV, or by 0.3 for an early metal's d and 0.7 for a metal's p."}, "notes": ["Our DFT code projects the states on free atoms' orbitals, made orthogonal by Löwdin's method, and our own script averages over energy, so counts and shares are approximate.", "A shell's centre is the mean energy of the middle 80% of its filled states, over all its element's atoms, and its marks are the means around their 10% and 90% points. Its count includes its share of the bonds, so a formally empty shell has one too.", "Energies are from the Fermi level, and states are counted down to −12 eV. A shell may have gaps between its marks, so its centre is a mean and needn't be a level. Weight in a distant band can pull a mark far out, and the centre too.", "Densities of states are of both spins, and are converged to about 5%, except beside narrow peaks and in dips. Those at the Fermi level are averaged over about 0.1 eV, so beside a steep edge they take in its tail.", "The empty d shell of Ca is projected on for the shares, and not for the counts.", "The d shell of Ca is wide enough to take in part of the neighbours' states, so its weight at the Fermi level can be too high."], "caution": "Some of these results are doubtful; see the notes after them.", "structure": {"cell": {"a": 4.513, "b": 5.5, "c": 8.437}, "sites": [["Ca", "4i", 0, 0, 0.3002], ["Pd", "2b", 0, 0.5, 0.5], ["Pd", "4g", 0, 0.2594, 0]], "relaxed_in": "r²SCAN", "starting_structure": "a calculated one from the Alexandria database"}, "values": {"filled_shells": {"Pd 4d": {"electrons_per_atom": 9.6, "centre_eV": -2.73, "lower_mark_eV": -4.0, "upper_mark_eV": -1.4}}, "states_at_the_fermi_level_per_eV_per_atom": 0.31, "mean_states_per_eV_per_atom_in_ranges_from_the_fermi_level": {"−1.5 to 0 eV": 0.64, "−0.3 to 0 eV": 0.34, "0 to 0.3 eV": 0.35, "0 to 1.5 eV": 0.43}, "shares_at_the_fermi_level_percent": {"Pd 4d": 33, "Ca 3d": 26, "the rest": 41}, "states_at_the_fermi_level_per_eV_per_atom_of_its_element": {"Ca 3d": 0.2, "Pd 4d": 0.17}}, "ground_state": {"method": "r²SCAN", "program": "our DFT code", "energy_above_hull_meV_per_atom": 7, "magnetic_order": "none"}, "notes_on_the_results": {"notes": ["Within 1.5 eV of the Fermi level the density of states, per eV and atom and averaged over about 0.1 eV, is highest (2.24) at the lower end of that range. Within 1.5 eV of the Fermi level it is lowest (0.26) at −0.60 eV.", "The rest of the states lies in shells that aren't named, such as most elements' outer s, or in no orbital, as between the atoms. At the Fermi level it is so large that the named shells are a poor description. Most metals' empty p shells aren't projected on, so their neighbours' counts and shares take in part of that weight."]}, "run_times": {"this_property": ["Our DFT code, r²SCAN single point with density of states, 2 runs (5 atoms, 9×9×9 k-mesh, 17×17×17 k-mesh for the density of states): 15 to 18 s each on 16 vCPUs (AMD EPYC).", "Of these, the runs added for the analysis of the shells (methods run: r²SCAN) used 4.0 vCPU-minutes.", "Of these, the runs added for the analysis of the Fermi level (methods run: r²SCAN) used 4.8 vCPU-minutes.", "A calculation may also rest on runs that weren't added for it."]}}